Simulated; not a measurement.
{"formula": "CdGa4Sb4Se", "space_group": "R3m", "property": "Seebeck coefficient against doping and temperature", "of": {"carriers": "electrons"}, "method": {"name": "Boltzmann equation at a constant relaxation time, on HSE06's bands with spin–orbit coupling, as our own script fitted them to its levels and r²SCAN's", "program": "The DFT code and BoltzTraP2 26.3.1", "known_error": "In our tests on 16 doped crystals with gaps under 1 eV in r²SCAN, it missed 66 measured coefficients by 20 μV/K in the median, and nine in ten by under 70. Our checks add no k-points between the lines that a note describes, so a value can occasionally be off by several times what they show, above all where many bands cross near an edge, as in a supercell."}, "notes": ["Each mass is that of one parabolic band with as many electrons and the same conductivity or Seebeck coefficient. Those are of the electrons alone, and count the undoped crystal's own among them.", "The values without an axis are for grains of all orientations side by side.", "While one sign of carrier conducts, the coefficient depends on how the relaxation time changes with energy, and not on its length. The second set of values has scattering in proportion to the density of states, which in doped crystals missed measurements by more, nearly always falling short, and sometimes had the wrong sign.", "Doping only moves the Fermi level in the static crystal's bands, which is crude at 10²¹ per cm³. Phonon drag and polarons are left out, and whether the crystal can be so doped or so heated isn't calculated.", "The remaining notes are on the crystal's structure and ground state.", "The ground state's two gaps alone don't show whether spin–orbit coupling has inverted the bands.", "With spin–orbit coupling a gap in r²SCAN+rVV10 is usually too narrow, unless the bands are inverted, so it needn't be nearer the real one than the gap without."], "caution": "Some of these results are doubtful; see the notes after them.", "structure": {"cell": {"a": 4.312, "c": 53.007}, "sites": [["Cd", "3a", 0, 0, 0], ["Ga", "3a", 0, 0, 0.1981], ["Ga", "3a", 0, 0, 0.3986], ["Ga", "3a", 0, 0, 0.5979], ["Ga", "3a", 0, 0, 0.7982], ["Sb", "3a", 0, 0, 0.1481], ["Sb", "3a", 0, 0, 0.5479], ["Sb", "3a", 0, 0, 0.7481], ["Sb", "3a", 0, 0, 0.9478], ["Se", "3a", 0, 0, 0.3526]], "relaxed_in": "r²SCAN+rVV10", "starting_structure": "a calculated one, made by putting other elements into a structure from the Materials Project or the Crystallography Open Database and relaxing it with the learned potential PET-OMat"}, "values": {"net_doping_per_cm3": [1e+18, 1e+19, 1e+20, 1e+21], "seebeck_coefficient_microvolt_per_K": {"300 K": [-139, -62, -70, null], "600 K": [-255, -151, -123, null], "900 K": [-374, -248, -169, null]}, "seebeck_coefficient_with_scattering_by_density_of_states_microvolt_per_K": {"300 K": [-83, 23, 12, null], "600 K": [-158, -11, 9, null], "900 K": [-228, -64, 6, null]}, "seebeck_coefficient_by_axis_microvolt_per_K": {"a": {"300 K": [-141, -76, -62, null], "600 K": [-266, -163, -114, null], "900 K": [-380, -255, -163, null]}, "c": {"300 K": [-136, -24, -106, null], "600 K": [-230, -112, -157, null], "900 K": [-355, -227, -190, null]}}, "conductivity_over_relaxation_time_1e18_per_ohm_m_s": {"300 K": [0.42, 2.5, 16, null], "600 K": [0.33, 2.3, 15, null], "900 K": [0.25, 2.0, 14, null]}, "conductivity_over_relaxation_time_by_axis_1e18_per_ohm_m_s": {"a": {"300 K": [0.42, 2.8, 19, null], "600 K": [0.34, 2.6, 18, null], "900 K": [0.28, 2.3, 17, null]}, "c": {"300 K": [0.41, 2.0, 9.4, null], "600 K": [0.3, 1.7, 9.7, null], "900 K": [0.2, 1.4, 9.7, null]}}, "undoped_seebeck_coefficient_microvolt_per_K": {"300 K": -516, "600 K": -310, "900 K": -253}, "undoped_seebeck_coefficient_with_scattering_by_density_of_states_microvolt_per_K": {"300 K": -982, "600 K": -497, "900 K": -332}, "undoped_seebeck_coefficient_by_axis_microvolt_per_K": {"a": {"300 K": -326, "600 K": -226, "900 K": -204}, "c": {"300 K": -1073, "600 K": -570, "900 K": -430}}, "undoped_conductivity_over_relaxation_time_1e18_per_ohm_m_s": {"300 K": 6.1e-06, "600 K": 0.0053, "900 K": 0.067}, "undoped_conductivity_over_relaxation_time_by_axis_1e18_per_ohm_m_s": {"a": {"300 K": 6.8e-06, "600 K": 0.006, "900 K": 0.078}, "c": {"300 K": 4.6e-06, "600 K": 0.0039, "900 K": 0.043}}, "undoped_carriers_of_each_sign_per_cm3": {"300 K": 9800000000000.0, "600 K": 1.2e+16, "900 K": 2.1e+17}, "fermi_level_above_the_conduction_band_bottom_eV": {"300 K": [0.05, 0.21, 0.42, null], "600 K": [0.0, 0.17, 0.39, null], "900 K": [-0.09, 0.11, 0.35, null]}, "conductivity_mass_in_electron_masses": {"300 K": [0.067, 0.11, 0.18, null], "600 K": [0.086, 0.12, 0.18, null], "900 K": [0.12, 0.14, 0.19, null]}, "seebeck_mass_in_electron_masses": {"300 K": [0.055, 0.098, 0.52, null], "600 K": [0.077, 0.14, 0.5, null], "900 K": [0.15, 0.22, 0.53, null]}, "highest_power_factor_over_relaxation_time_1e10_W_per_m_K2_s": {"300 K": 8.9, "600 K": 29, "900 K": 56}, "doping_at_that_power_factor_per_cm3": {"300 K": 2e+20, "600 K": 3e+20, "900 K": 3e+20}, "seebeck_coefficient_at_that_power_factor_microvolt_per_K": {"300 K": -60, "600 K": -92, "900 K": -121}, "with_a_coefficient_of_at_least_100_microvolt_per_K": {"highest_power_factor_over_relaxation_time_1e10_W_per_m_K2_s": {"300 K": 0.81, "600 K": 29}, "doping_at_that_power_factor_per_cm3": {"300 K": 1e+18, "600 K": 2e+20}, "seebeck_coefficient_at_that_power_factor_microvolt_per_K": {"300 K": -137, "600 K": -101}}, "gap_of_these_bands_eV": 0.6}, "ground_state": {"method": "r²SCAN+rVV10", "program": "dft", "energy_above_hull_meV_per_atom": 7, "magnetic_order": "none"}, "notes_on_the_results": {"notes": ["The bands are r²SCAN's, corrected by a fit to HSE06's own levels at 46 k-points. Near the edges the fit misses a point that is left out of it by about 3 meV, on average.", "The bands have a gap of 0.60 eV, against a gap of 0.26 eV in r²SCAN with spin–orbit coupling. HSE06 was made self-consistent on a thin k-mesh, which can widen a narrow gap by about 0.05 eV.", "The sums count the calculated bands' states within 1.2 eV of the band edges, with BoltzTraP2's limit on the Fermi function's argument (fd._FD_XMAX) set to 60. For the second set, our script finds the mean squared velocity at each energy in bins of 0.005 meV, on up to eight randomly shifted k-meshes.", "BoltzTraP2 interpolated the bands from 641 k-points that symmetry leaves distinct, and misses further points near the edges by about 1 meV. The crystal's lattice planes lie up to 17.7 Å apart, so each k-point near a band edge was put on a line of 16 across the zone, at right angles to those planes. As a check, the sums were repeated with lines of half as many, and with a Fourier series that is smoother from one line to the next, each time with other random shifts. That changes the given tables of Seebeck coefficients and conductivities by 1% or less, with a coefficient's size taken as at least 86 μV/K and at most 500.", "The undoped crystal's own electrons and holes change the coefficient by 10 μV/K or more up to 10¹⁸ per cm³ at 900 K, and the second set's often at heavier doping and lower temperature too. Those values hang on the gap, and on giving electrons and holes the same relaxation time.", "The undoped values hang on the gap, and the coefficient above all on the assumption that electrons and holes have the same relaxation time. At 300 and 600 K they hold only for a perfect crystal, since a real one's defects can outnumber so few carriers.", "A null Seebeck coefficient at one doping is where the Fermi level would lie over 0.5 eV beyond the gap, which wasn't calculated.", "The highest power factor is sought among the dopings of 10¹⁷ to 10²¹ per cm³ that give the coefficient the carriers' own sign, and leave the Fermi level within 0.5 eV of the gap. At 600 and 900 K it is still rising at one of those limits. At 300 and 600 K its coefficient is under 100 μV/K in size, so the carriers' own conduction of heat would leave a poor thermoelectric.", "The remaining notes are on the crystal's structure and ground state.", "In r²SCAN+rVV10, a gap as narrow as this crystal's is often half the real one, or less."]}, "run_times": {"this_property": ["r²SCAN single point, 2 runs (10 atoms): 5 s (49 k-points) and 10 s (169 k-points) on 4 vCPUs (AMD EPYC 9R45).", "r²SCAN single point with band energies, 2 runs (10 atoms, 100 k-points): 11 s (bands at 20 k-points) and 19 s (bands at 55 k-points) on 4 vCPUs.", "r²SCAN+SOC single point with band energies, 12 runs (10 atoms, 100 k-points): from 18 s (bands at 4 k-points) to 93 s (bands at 91 k-points) on 16 vCPUs, summing to 10 min.", "Gaussian-process model of a hybrid's correction to the bands, 4 runs: 2 s each on 4 vCPUs (AMD EPYC), summing to 8 s.", "HSE06+SOC single point with band energies, 3 runs (10 atoms, 16 k-points, light settings): from 5.6 min (bands at 12 k-points) to 8.2 min (bands at 18 k-points) on 16 vCPUs, summing to 21 min.", "BoltzTraP2, band interpolation and Boltzmann transport, 3 runs (10 atoms, 24 bands): from 30 s to 50 s (both of those: 641 irreducible k-points) on 4 vCPUs (AMD EPYC), summing to 2.0 min.", "Together these used 8.5 vCPU-hours."]}}